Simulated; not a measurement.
{"formula": "Hf5Fe4Rh", "space_group": "P4/mmm", "property": "altermagnetism and spin splitting", "method": {"name": "r²SCAN", "program": "dft", "known_error": "Its classing of a given order agreed with a second analysis for all 137 antiferromagnets in our tests, so it is as sure as the calculated order and structure."}, "notes": ["The values leave out spin–orbit coupling.", "The remaining notes are on the crystal's structure and ground state.", "r²SCAN puts the magnetic metals Cr, Fe and Co too low in energy beside many of their compounds, so one that has been made can seem unstable, most of all where that element is among its competing phases.", "r²SCAN can give a metal moments that are too large, or that the real one lacks, and can choose the wrong order."], "values": {"is_altermagnet": false, "largest_spin_moment_within_a_sphere_μB": 1.2}, "structure": {"cell": {"a": 3.18, "c": 15.674}, "sites": [["Hf", "1a", 0, 0, 0], ["Hf", "2g", 0, 0, 0.1969], ["Hf", "2g", 0, 0, 0.3932], ["Fe", "2h", 0.5, 0.5, 0.0995], ["Fe", "2h", 0.5, 0.5, 0.2993], ["Rh", "1d", 0.5, 0.5, 0.5]], "relaxed_in": "r²SCAN", "starting_structure": "a calculated one from the Alexandria database"}, "ground_state": {"method": "r²SCAN", "program": "dft", "energy_above_hull_meV_per_atom": 45, "magnetic_order": "antiferromagnetic"}, "notes_on_the_results": {"notes": ["In the calculated order, spins are opposed in all of the Fe1–Fe1 pairs at 3.12 Å and in all of the Fe1–Fe2 pairs at 3.13 Å. An element's sites are numbered as they come in the structure. The real crystal's pattern can be another.", "It isn't an altermagnet, since a translation takes one spin's atoms to the other's, which makes the two spins' bands the same at every k-point. None of the orders that were searched is one."]}}